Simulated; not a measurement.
{"formula": "La3Y2Au3", "space_group": "Immm", "property": "plasma frequency and Fermi velocity", "method": {"name": "r²SCAN", "program": "The DFT code and BoltzTraP2 26.3.1", "known_error": "In our tests on 28 metals, its plasma frequencies missed the measured ones by 13% in the median and were mostly too high, most of all in the magnets Fe and FeSn, at 1.7 and 2.6 times the measured."}, "notes": ["BoltzTraP2 interpolated the bands from 410 irreducible k-points. The sums over the Fermi surface are at 300 K, without spin–orbit coupling. The plasma frequency is Drude's, unscreened. All electrons are taken to have one mean free path λ, which isn't calculated. Correlations that make electrons heavier are left out."], "structure": {"cell": {"a": 3.76, "b": 5.402, "c": 22.314}, "sites": [["La", "2a", 0, 0, 0], ["La", "4j", 0.5, 0, 0.3834], ["Y", "4i", 0, 0, 0.2278], ["Au", "2c", 0.5, 0.5, 0], ["Au", "4j", 0.5, 0, 0.1252]], "relaxed_in": "r²SCAN", "starting_structure": "a calculated one from the Alexandria database"}, "values": {"plasma_frequency_eV": 3.43, "rms_fermi_velocity_1e5_m_per_s": 3.92, "resistivity_times_mean_free_path_1e-16_ohm_m2": 17.8, "lowest_plasma_frequency_eV": 2.34, "highest_plasma_frequency_eV": 3.94, "resistivity_times_mean_free_path_along_best_axis_1e-16_ohm_m2": 12.8, "resistivity_times_mean_free_path_along_worst_axis_1e-16_ohm_m2": 36.9}, "ground_state": {"method": "r²SCAN", "program": "dft", "energy_above_hull_meV_per_atom": 92, "magnetic_order": "none"}, "notes_on_the_results": {"notes": ["The plasma frequency is 3.94 eV along b, 3.80 along a and 2.34 along c, with a root mean square of 3.43. On their own k-mesh, these sums have 0.83 states per eV and atom at the Fermi level.", "The resistivity times λ is 12.8 × 10⁻¹⁶ Ω m² along b, 15.7 along a and 36.9 along c, with a harmonic mean of 17.8."]}, "run_times": {"this_property": ["r²SCAN single point with band energies (8 atoms, 192 k-points, bands at 76 k-points): 30 s on 4 vCPUs (AMD EPYC).", "r²SCAN single point with band energies, 4 runs (8 atoms, 192 k-points): from 16 s (bands at 176 k-points) to 38 s (bands at 410 k-points) on 16 vCPUs (AMD EPYC), summing to 1.8 min.", "BoltzTraP2, band interpolation and Boltzmann transport, 3 runs (8 atoms, 8 bands): from 4 s (76 irreducible k-points) to 5 s (176 irreducible k-points) on 4 vCPUs (AMD EPYC), summing to 13 s.", "Together these used 32 vCPU-minutes."]}}